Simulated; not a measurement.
{"property": "XPS core-level shifts at a defect", "host": "wurtzite AlN", "formula": "AlN", "space_group": "P6_3mc", "defect": "Y on a site of Al next to an interstitial H", "symbol": "Y_Al–H_i(-1)", "charge": -1, "series": ["Core-level shifts of Y in wurtzite AlN", "Core-level shifts of the host's atoms around a guest on a site of Al next to an interstitial H in wurtzite AlN"], "method": "Every value is calculated by DFT, and not measured, in the plane-wave PAW program VASP 6.6.1. The cell has 160 sites, on a lattice from r²SCAN in our DFT code, with one mean-value k-point, a cutoff of 410 eV and the PAW files Al_GW, H, N and Y_sv. The start is the lowest state of this charge in an earlier search of many sites, shapes and spins, in r²SCAN and HSE06. Its relaxation is in the meta-GGA r²SCAN, as a closed shell. That state's bonds, charges and core levels are used to choose at most three atoms, within 5.5 Å of the defect. On that structure, r²SCAN, the screened hybrid HSE06 and the GGA PBEsol give each one's binding energy as the difference of two total energies (ΔSCF), without and with a whole core hole. Its electron leaves the cell, the valence electrons relax, and the atoms and the other core electrons are held. The hole has no spin, and there is no spin–orbit coupling. Such an energy holds a constant of the PAW file, so only its shift is given, from a reference in the same supercell. Our own code aligns each cell with the perfect one by its far atoms' core levels, and takes out the potential of a charged defect's images, as Kumagai and Oba's point charges (Phys. Rev. B 89, 195205) in the crystal's calculated static permittivity. Bader charges are from critic2, with the smooth valence density summed in the whole density's basins, so they can differ from all-electron ones. The warm-ups start from neutral atoms' density, which in a charged cell draws a harmless warning from VASP's mixer (BRMIX).", "definitions": "A positive shift is to a higher binding energy. It's that between two peaks of one sample, with one Fermi level, in the limit of few defects. A defect that moves the Fermi level also moves all the peaks together, which isn't counted. A charged defect's own potential is counted, with no screening by free carriers or by a nearby defect of the other sign. The initial-state part is from the Kohn–Sham core level in the ground state, and the screening part is the rest, which is negative where the electrons screen the hole better than at the reference. The final state is the one that an SCF with a closed shell reached, and there are no satellites, widths or intensities. Few atoms lie beside a dilute defect, so a shift doesn't show that its peak could be seen. A small v is a vacancy.", "lab_check": "This method missed its lab check, whose mark was a mean miss of 25%. On 36 shifts of a host's atom with one or two known bonds changed, r²SCAN's mean miss was 0.63 eV, or 56% of the measured shifts' mean size (59% in HSE06 and 52% in PBEsol). Of the 34 that were measured at 0.3 eV or more, it gave 33 the right sign and 1 almost no shift, but it gave the smaller shift of Si–H in silicon the wrong sign. All are lines of O, C, Si, Ge or As, so no metal's line was checked, and none was measured at a lone defect in a bulk crystal. They are of the same bond at a surface, at an interface or in a film, where its strain, screening and charge differ. Our shift was too large in 13 of the 14 where our defect was charged (mostly O–H), and too small in 15 of the 22 where it was neutral. On 6 shifts between two forms of a guest, mostly in heavily doped or implanted samples, r²SCAN's mean miss was 2.55 eV (89%), with every sign right. Most of that miss is from two shifts in SiO₂ between forms of opposite charge, which it made about 2.5 times too large.", "known_error": "In our tests in r²SCAN, a cell about twice as large moved 35 shifts at 16 charged defects by a mean 0.02 eV (1.5% of their mean size) and at most 0.08, and 12 shifts at 6 neutral ones by a mean 0.04 eV (6%) and at most 0.15, at a deep defect in silicon. A cutoff of 600 eV with harder PAW files for the light elements moved 20 shifts by a mean 0.01 eV (0.7%). Like atoms' core levels in the perfect cells differ by up to 0.04 eV, and mostly by under 0.01, so a shift of under 0.1 eV means little. Searching 61 defects again, with three times the random moves, found a lower state at 7 of their 183 stable charges (4%).", "notes": ["H has no core level.", "In our tests on a few gas molecules, the frozen core of this PAW file for Al put two Al 2p shifts a mean 0.15 eV (12%) off all-electron ΔSCF's in PySCF."], "lines": [{"line": "Y 3d", "atom": "Y1", "which": "the defect's own Y", "neighbours_in_r²SCAN": "1 H at 1.96 Å and 5 N at 2.18 to 2.92 Å", "Bader_charge_in_r²SCAN_e": 1.94, "against": "the line of Y_Al(0) in the same crystal", "shift_eV": {"r²SCAN": -0.9, "HSE06": -0.91, "PBEsol": -0.87}, "agreement_between_methods": "The three methods agree on the sign. They span 0.04 eV, or 4% of their mean size.", "parts_in_r²SCAN_eV": {"initial_state": -0.86, "screening": -0.04}, "alignment_and_images_included_in_r²SCAN_eV": -0.4, "reference_sites_in_r²SCAN": [{"neighbours": "5 N at 2.16 to 2.92 Å", "Bader_charge_e": 1.95}]}, {"line": "N 1s", "atom": "N5", "which": "the N whose bonds the defect changes most, or one of several such, which is on or near a site of its own, 2.2 Å from the nearest part of the defect", "neighbours_in_r²SCAN": "3 Al at 1.82 to 1.88 Å and 1 Y at 2.18 Å", "Bader_charge_in_r²SCAN_e": -2.26, "against": "the line of N in the perfect crystal", "shift_eV": {"r²SCAN": -1.36, "HSE06": -1.35, "PBEsol": -1.27}, "agreement_between_methods": "The three methods agree on the sign. They span 0.09 eV, or 7% of their mean size.", "parts_in_r²SCAN_eV": {"initial_state": -1.23, "screening": -0.13}, "alignment_and_images_included_in_r²SCAN_eV": -0.36, "reference_sites_in_r²SCAN": [{"neighbours": "4 Al at 1.89 to 1.90 Å", "Bader_charge_e": -2.4}]}, {"line": "Al 2p", "atom": "Al3", "which": "the Al whose bonds the defect changes most, or one of several such, which is on or near a site of its own, 1.8 Å from the nearest part of the defect", "neighbours_in_r²SCAN": "1 H at 1.76 Å and 4 N at 1.88 to 1.96 Å", "Bader_charge_in_r²SCAN_e": 2.41, "against": "the line of Al in the perfect crystal", "shift_eV": {"r²SCAN": -0.81, "HSE06": -0.81, "PBEsol": -0.8}, "agreement_between_methods": "The three methods agree on the sign. They span 0.01 eV, or 1% of their mean size.", "parts_in_r²SCAN_eV": {"initial_state": -0.72, "screening": -0.09}, "alignment_and_images_included_in_r²SCAN_eV": -0.36, "reference_sites_in_r²SCAN": [{"neighbours": "4 N at 1.89 to 1.90 Å", "Bader_charge_e": 2.4}]}], "structure_in_r²SCAN": {"shape": "One Y lies on a 4-fold site of Al, with 1 H at 1.96 Å and 5 N at 2.18 to 2.92 Å. One H lies between the sites, with 2 Al at 1.76 to 1.77 Å and 1 Y at 1.96 Å. Those two atoms are 1.96 Å apart.", "largest_force_eV_per_Å": 0.02, "triplet_above_the_closed_shell_at_this_structure_and_k_point_eV": 4.57, "nearest_and_most_shifted_atoms": {"columns": "atom, x, y and z (Å from the defect's middle), Bader charge (e), and initial-state shift (eV; Al 2p, N 1s and Y 3d) from its own site in the perfect crystal, or for one of the defect's own atoms from its reference", "rows": ["Y1 -0.797 -0.458 -0.341 +1.94 -0.86", "H2 0.797 0.458 0.341 -0.78 –", "Al3 2.234 -0.396 -0.216 +2.41 -0.72", "Al4 0.785 2.138 -0.214 +2.41 -0.70", "N5 0.972 -1.553 -0.987 -2.26 -1.23", "N6 -0.845 1.625 -0.985 -2.26 -1.22", "N7 -2.637 -1.524 -0.951 -2.31 -1.09", "N8 2.401 1.383 -0.920 -2.38 -0.92", "N9 -0.826 -0.479 1.903 -2.29 -0.86", "N10 2.346 -0.481 1.717 -2.38 -0.62", "N11 0.762 2.271 1.719 -2.38 -0.62", "Al12 2.306 1.327 2.257 +2.40 -0.41", "Al13 0.774 -1.359 2.294 +2.40 -0.46", "Al14 -0.786 1.348 2.297 +2.39 -0.45", "N15 -0.815 -0.472 -3.265 -2.40 +0.04", "Al16 -0.810 1.403 -2.806 +2.40 -0.53", "N17 3.840 -1.340 -0.822 -2.39 -0.64"]}, "references": {"Y_Al(0)": "One Y lies on a 4-fold site of Al, with 5 N at 2.16 to 2.92 Å."}, "primitive_cell_Å": ["3.1071 0.0000 0.0000", "-1.5536 2.6908 0.0000", "0.0000 0.0000 4.9789"], "supercell_matrix": [[-4, 0, 0], [1, -2, 2], [2, 5, 0]], "nearest_image_Å": 12.4}, "run_times": ["r²SCAN relaxation in VASP, with core levels and a triplet's single point, 2 runs (160 to 161 atoms): 525 to 799 s each on 16 vCPUs (AMD EPYC).", "r²SCAN relaxation of the perfect cell in VASP, with core levels (160 atoms): 205 s on 16 vCPUs (AMD EPYC).", "r²SCAN single point in VASP, and its Bader charges in critic2, 3 runs (160 to 161 atoms): 231 to 548 s each on 16 vCPUs (AMD EPYC).", "r²SCAN single points without a core hole and with each, in VASP, from a semilocal warm-up, 4 runs (160 to 161 atoms): 252 to 801 s each on 16 vCPUs (AMD EPYC).", "HSE06 single point without a core hole, in VASP, from a semilocal warm-up, 3 runs (160 to 161 atoms): 587 to 627 s each on 16 vCPUs (AMD EPYC, Intel Xeon).", "HSE06 single point with a core hole, in VASP, from a semilocal warm-up, 6 runs (160 to 161 atoms): 383 to 611 s each on 16 vCPUs (AMD EPYC, Intel Xeon).", "PBEsol single points without a core hole and with each, in VASP, from a semilocal warm-up, 4 runs (160 to 161 atoms): 89 to 388 s each on 16 vCPUs (AMD EPYC, Intel Xeon).", "PBEsol single point without a core hole, in VASP, from a semilocal warm-up (160 atoms): 59 s on 16 vCPUs (Intel Xeon)."]}